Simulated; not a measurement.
{"material": "amorphous Ge₂₅As₅Se₄₇Te₂₃", "family": "selector and phase-change alloys", "design": {"base": "Se", "second": "As", "second_percent": 5, "third": "Ge", "third_percent": 25, "fourth": "Te", "fourth_percent": 23}, "nominal_atomic_percent": {"As": 5.0, "Ge": 25.0, "Se": 47.0, "Te": 23.0}, "method": "One cell of this glass, which learned potentials quenched from the melt and DFT then relaxed. One cell's values scatter about the glass's. The melts were cooled under a load, which was chosen to bring six trial glasses near their measured densities. So fast a quench leaves more disorder than a real glass has, and the composition may really crystallise or unmix. VASP then calculated the cells in r²SCAN+rVV10 at one k-point, without spin. A cell counts as relaxed if no force is over 0.15 eV/Å. A learned potential proposes how the ions follow a strain or a field, and directions in which it slides are pinned. That can leave one cell's modulus a fifth too high. The moduli are Voigt's averages, an upper bound. Neighbours are counted within 0.4 Å of the sum of their covalent radii but not across four-membered rings, and their means are over the atoms. The mean bond length averages each kind of bond's median. The formation energy is from the elements' crystals and molecules, whose runs had their own cutoff and k-meshes, with no correction. The electrons' responses are plain r²SCAN's. The spectrum is of independent electrons on a finer mesh, with the empty bands raised by HSE06's shift. Tauc's line is fitted where α is 100,000 to 400,000 per cm. The index is at 1550 nm, from that spectrum alone. The index leaves out the defects' absorption, below the Tauc gap or under 0.25 eV in r²SCAN. A nearly gapless cell's index can be a fifth from the others'.", "check_against_measurements": {"summary": "Against measurements on chalcogenide films and glasses, this method's mean error, and its root-mean-square error in a change, were: density 3% low and 4% (32 cases, and 1 with no value); Young's modulus 14% low and 20% (32 cases); index 7% high and 11% (18 cases); dielectric constant κ 4% high and 24% (8 cases, and 2 with no value); Tauc gap 22% low and 29% (27 cases). Over amorphous materials of all sorts, they were 1% high and 2% for 50 bond lengths, and 1% high and 13% for 53 coordination numbers. Between like materials the Tauc gap did no better than predicting no change. There were too few cases to judge dielectric constant κ. No formation energy or thermal conductivity was compared.", "properties": {"density": {"bar": "met", "least_change_taken_as_resolved": "10%"}, "Young's modulus": {"bar": "missed, with an error in a change of 20%, against a bar of 13% and 44% for predicting no change", "least_change_taken_as_resolved": "22%"}, "refractive index": {"bar": "missed, with an error in a change of 11%, against a bar of 3.5% and 22% for predicting no change", "least_change_taken_as_resolved": "13%"}, "mean bond length": {"bar": "missed, with an error in a change of 2.7% among films, against a bar of 2% and 22% for predicting no change", "least_change_taken_as_resolved": "4%"}, "mean coordination number": {"bar": "missed, with an error in a change of 13% (15% among films), against a bar of 10% and 69% for predicting no change", "least_change_taken_as_resolved": "17%"}}, "failed": {"Tauc gap, between like materials": "an error in a change of 29%, against a bar of 9% and 24% for predicting no change"}}, "atoms_in_the_cell": {"As": 4, "Ge": 25, "Se": 47, "Te": 23}, "density_g_per_cm3": 4.68, "youngs_modulus_gpa": 22.018, "mean_coordination": 2.606, "mean_bond_length_angstrom": 2.481, "formation_energy_ev_per_atom": -0.099, "bulk_modulus_gpa": 15.992, "shear_modulus_gpa": 8.665, "failures": [], "structure_from_the_learned_potential": {"cubic_cell_side_angstrom": 14.501, "positions_angstrom": {"As": [[7.446, 5.566, 5.921], [12.782, 4.536, 5.118], [12.201, 6.946, 4.638], [6.146, 9.649, 8.018]], "Ge": [[12.108, 11.834, 9.105], [5.08, 8.89, 5.08], [10.408, 13.346, 6.473], [0.649, 6.556, 12.22], [8.745, 4.545, 2.863], [6.623, 14.096, 12.789], [7.306, 6.371, 9.778], [6.637, 7.732, 2.14], [8.66, 13.83, 9.766], [12.861, 9.191, 11.027], [11.541, 1.351, 8.782], [1.946, 3.366, 14.344], [11.27, 12.256, 2.98], [8.061, 7.366, 13.237], [4.124, 12.501, 5.675], [13.151, 9.688, 1.557], [3.037, 13.673, 8.479], [7.11, 1.709, 11.756], [3.715, 1.277, 11.767], [0.218, 12.793, 1.813], [12.367, 11.342, 14.261], [11.385, 6.261, 0.32], [12.905, 7.687, 8.026], [1.828, 1.735, 2.484], [8.533, 1.728, 0.493]], "Se": [[11.534, 7.497, 10.123], [10.871, 7.594, 6.481], [7.477, 9.338, 12.059], [3.4, 1.351, 9.371], [12.507, 12.406, 6.727], [8.587, 6.89, 3.219], [9.142, 2.308, 12.768], [4.313, 13.646, 12.617], [7.366, 1.283, 9.44], [13.932, 9.921, 9.014], [10.826, 3.22, 10.01], [13.148, 13.683, 3.362], [4.992, 6.427, 10.309], [6.191, 6.71, 0.071], [1.561, 1.739, 12.644], [13.802, 4.584, 12.608], [8.675, 12.395, 7.868], [4.639, 7.278, 3.362], [7.154, 14.283, 0.606], [11.663, 9.952, 3.4], [8.423, 5.554, 11.742], [9.954, 8.125, 14.464], [7.588, 4.563, 8.193], [0.795, 10.516, 2.203], [8.886, 3.8, 5.097], [14.097, 12.976, 14.036], [4.999, 7.726, 7.157], [5.184, 12.886, 7.822], [10.447, 12.425, 0.736], [14.336, 8.71, 12.814], [10.916, 14.229, 10.395], [3.211, 10.379, 5.135], [7.013, 10.087, 2.293], [9.448, 12.952, 4.313], [3.658, 2.788, 1.4], [2.266, 13.896, 2.302], [11.534, 10.925, 12.048], [8.008, 12.533, 11.642], [7.181, 9.866, 4.896], [5.863, 13.0, 4.135], [7.22, 3.536, 1.382], [10.376, 1.215, 6.722], [0.048, 2.738, 1.219], [11.609, 5.333, 12.64], [1.52, 2.44, 4.778], [3.725, 8.877, 11.886], [5.234, 3.074, 12.207]], "Te": [[14.462, 8.271, 5.282], [5.167, 4.379, 5.045], [6.546, 10.659, 14.122], [4.287, 4.655, 8.561], [14.107, 13.496, 10.282], [0.705, 4.78, 3.957], [10.813, 1.323, 1.61], [5.606, 0.99, 3.75], [1.947, 13.885, 6.092], [4.729, 10.594, 10.172], [1.992, 11.892, 10.006], [1.286, 6.893, 9.736], [2.621, 5.84, 13.777], [1.886, 4.192, 9.766], [10.686, 4.852, 8.058], [14.139, 1.277, 8.635], [3.787, 10.143, 14.053], [1.886, 6.38, 5.979], [11.204, 4.138, 2.022], [5.533, 1.972, 6.355], [8.356, 8.617, 9.008], [13.641, 7.115, 1.362], [13.48, 4.72, 7.61]]}}, "structure_relaxed_by_dft": {"cubic_cell_side_angstrom": 14.595, "positions_angstrom": {"As": [[7.646, 5.699, 5.866], [12.939, 4.556, 4.752], [12.333, 7.011, 4.514], [6.237, 9.736, 8.077]], "Ge": [[12.257, 11.893, 9.235], [5.068, 8.94, 5.146], [10.519, 13.398, 6.582], [0.655, 6.562, 12.296], [8.811, 4.524, 2.798], [6.641, 14.183, 12.857], [7.373, 6.407, 9.869], [6.662, 7.79, 2.182], [8.794, 13.974, 9.899], [12.865, 9.2, 11.11], [11.607, 1.34, 8.856], [2.021, 3.392, 14.394], [11.403, 12.273, 3.035], [8.078, 7.492, 13.364], [4.173, 12.593, 5.701], [13.338, 9.728, 1.594], [3.09, 13.841, 8.518], [7.241, 1.731, 11.96], [3.771, 1.339, 11.772], [0.221, 12.89, 1.882], [12.47, 11.339, 14.413], [11.294, 6.376, 0.472], [12.945, 7.645, 8.055], [1.876, 1.768, 2.48], [8.347, 1.693, 0.759]], "Se": [[11.494, 7.555, 10.118], [10.954, 7.513, 6.391], [7.37, 9.46, 12.199], [3.533, 1.431, 9.366], [12.627, 12.463, 6.858], [8.602, 6.888, 3.243], [9.165, 2.356, 13.178], [4.336, 13.743, 12.485], [7.586, 1.404, 9.621], [13.939, 9.928, 9.09], [11.058, 3.282, 10.065], [13.249, 13.727, 3.465], [5.055, 6.397, 10.414], [6.194, 6.815, 0.09], [1.613, 1.792, 12.674], [13.823, 4.689, 12.798], [8.789, 12.507, 8.008], [4.648, 7.335, 3.414], [7.0, 14.299, 0.617], [11.863, 9.975, 3.461], [8.505, 5.67, 11.861], [9.946, 8.344, 14.521], [7.742, 4.678, 8.241], [0.865, 10.628, 2.262], [9.082, 3.903, 5.101], [14.147, 13.047, 14.208], [5.062, 7.806, 7.256], [5.23, 13.01, 7.851], [10.543, 12.363, 0.813], [14.42, 8.724, 12.856], [11.055, 14.348, 10.552], [3.227, 10.459, 5.242], [6.988, 10.142, 2.423], [9.567, 12.82, 4.453], [3.722, 2.732, 1.339], [2.275, 14.008, 2.356], [11.684, 11.066, 12.151], [8.025, 12.624, 11.689], [7.2, 9.902, 4.874], [5.965, 13.093, 4.217], [7.022, 3.547, 1.583], [10.411, 1.179, 6.798], [0.132, 2.824, 1.208], [11.713, 5.635, 12.763], [1.676, 2.52, 4.754], [3.843, 8.897, 11.75], [5.309, 3.092, 12.287]], "Te": [[0.019, 8.265, 5.173], [5.342, 4.495, 5.086], [6.379, 10.711, 14.188], [4.283, 4.721, 8.58], [14.263, 13.622, 10.393], [0.903, 4.921, 3.912], [10.13, 1.245, 2.511], [5.681, 0.951, 3.701], [2.041, 14.053, 6.104], [4.745, 10.743, 10.051], [1.948, 11.94, 9.845], [1.114, 6.88, 9.751], [2.689, 5.845, 13.818], [1.856, 4.211, 9.749], [10.809, 4.858, 8.072], [14.2, 1.226, 8.606], [3.609, 10.169, 13.869], [1.865, 6.389, 6.096], [11.021, 3.902, 1.612], [5.77, 2.04, 6.264], [8.394, 8.682, 9.139], [13.701, 7.183, 1.341], [13.561, 4.397, 7.282]]}}, "run_times": ["melt and quench on a learned NEP in LAMMPS, and an anneal on PET-MAD-S 1.6, 6 runs (99 to 101 atoms): 817 to 924 s each on 4 vCPUs (AMD EPYC).", "r²SCAN+rVV10 relaxation in VASP, 6 runs (99 to 101 atoms): 626 to 1,415 s each on 16 vCPUs (AMD EPYC, Intel Xeon).", "r²SCAN response to a field in VASP, 4 runs (99 to 101 atoms): 1,009 to 3,460 s each on 16 vCPUs (AMD EPYC, Intel Xeon).", "r²SCAN+rVV10 force constants in VASP, 4 runs (99 to 101 atoms): 547 to 832 s each on 16 vCPUs (AMD EPYC, Intel Xeon).", "r²SCAN+rVV10 elastic constants in VASP, 6 runs (99 to 101 atoms): 706 to 1,048 s each on 16 vCPUs (AMD EPYC, Intel Xeon).", "HSE06 levels in VASP, 4 runs (99 to 101 atoms): 148 to 216 s each on 16 vCPUs (AMD EPYC, Intel Xeon).", "r²SCAN optical spectrum in VASP, 4 runs (99 to 101 atoms): 514 to 661 s each on 16 vCPUs (AMD EPYC)."]}